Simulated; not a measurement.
{"formula": "KF", "space_group": "Fm-3m", "property": "relaxed structure and ground state", "method": {"name": "optB88-vdW", "program": "VASP 6.6.1", "in_general": "The crystal is relaxed with density functional theory in VASP, a plane-wave PAW code, using optB88-vdW, a nonlocal van der Waals functional, with spin. DFT starts from a learned potential's guess (PET-MAD or PET-OMat) where that lies near the starting structure, and from the starting structure too where the guess goes far. A few collinear magnetic orders are tried wherever a moment survives, and the relaxation keeps the starting symmetry unless such an order lowers it. All this is at 0 K, for perfectly ordered crystals, without zero-point energy, spin–orbit coupling or a Hubbard U. VASP gives the energies, forces and stresses, and our own optimiser moves the atoms and the cell, with the stress corrected for the finite cutoff."}, "structure": {"cell": {"a": 5.317}, "sites": [["K", "4a", 0, 0, 0], ["F", "4b", 0.5, 0.5, 0.5]], "relaxed_in": "optB88-vdW", "starting_structure": "a measured one from the Crystallography Open Database", "before_relaxation": {"space_group": "Fm-3m", "cell": {"a": 5.347}, "sites": [["K", "4a", 0, 0, 0], ["F", "4b", 0.5, 0.5, 0.5]]}}, "values": {"volume_Å3_per_atom": 18.79, "density_g_per_cm3": 2.57, "formation_energy_eV_per_atom": -2.952, "band_gap_eV": 6.23, "least_direct_gap_eV": 6.23, "magnetic_order": "none"}, "measured": ["Measured at an unlisted temperature: a = 5.347 Å (Wyckoff, Crystal Structures, volume 1, 1963; COD 9008652). The relaxed volume is 1.7% smaller."], "notes_on_the_results": {"notes": ["Relaxed KF: space group Fm-3m, 2 atoms in the primitive cell, 18.79 Å³ per atom, 2.57 g/cm³", "Neighbours: K has 6 F at 2.66 Å [KF₆ octahedron]. F has 6 K at 2.66 Å. The shortest K–K distance is 3.76 Å.", "Formation energy: −2.952 eV per atom, from bcc K (space group Im-3m) and F₂ molecules.", "Magnetism: no moments survive from a start with parallel spins.", "Band gap (optB88-vdW): 6.23 eV, direct, at Γ."]}, "run_times": {"this_calculation": ["VASP, optB88-vdW single point, 2 runs (2 atoms): 8 s (8×8×8 k-mesh) and 9 s (5×5×5 k-mesh, spin-polarised, light settings) on 16 vCPUs (AMD EPYC).", "The learned potential PET-OMat, finite-difference Hessian to precondition DFT's relaxation (2 atoms): 9 s on 4 vCPUs (AMD EPYC).", "VASP, optB88-vdW relaxation (2 atoms, 5×5×5 k-mesh, 3 steps): 25 s on 16 vCPUs (Intel Xeon).", "VASP, optB88-vdW single point with band energies (2 atoms, 6×6×6 k-mesh, bands at 70 k-points): 13 s on 16 vCPUs (AMD EPYC).", "Together these used 15 vCPU-minutes."]}}